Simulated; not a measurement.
{"formula": "CsRbK2OI2", "space_group": "I4mm", "property": "effective masses", "method": {"name": "r²SCAN+rVV10 without spin–orbit coupling or phonons, as the bare bands' conductivity masses, averaged over each edge's carriers at 300 K", "program": "The DFT code and BoltzTraP2 26.3.1", "known_error": "In our tests against HSE06 with spin–orbit coupling, r²SCAN's mean masses were 8% off for the electrons of 12 semiconductors and 13% off for the holes of nine, which were mostly too light."}, "notes": ["A carrier's mass is the harmonic mean over directions.", "The distance to the next band is the least at one k-point, among the states within 0.1 eV of the edge.", "Values are capped at 50 mₑ. A heavier mass is only rough, and the interpolation's noise can make it far too light.", "The remaining notes are on the crystal's structure and ground state.", "The gap in r²SCAN+rVV10 is typically 20 to 30% too narrow, by our tests."], "structure": {"cell": {"a": 5.37, "c": 18.203}, "sites": [["Cs", "2a", 0, 0, 0], ["Rb", "2a", 0, 0, 0.2987], ["K", "4b", 0, 0.5, 0.1503], ["O", "2a", 0, 0, 0.1515], ["I", "2a", 0, 0, 0.5114], ["I", "2a", 0, 0, 0.7851]], "relaxed_in": "r²SCAN+rVV10", "starting_structure": "a calculated one from the Open Quantum Materials Database"}, "values": {"electron_mass_mₑ": 0.37, "electron_masses_by_direction_mₑ": {"in the ab plane": 0.36, "along c": 0.39}, "electron_density_of_states_mass_mₑ": 0.36, "effective_density_of_conduction_states_at_300_K_per_cm3": 5.5e+18, "conduction_bottom_at": "Γ", "distance_to_the_next_conduction_band_eV": 0.43, "hole_mass_mₑ": 2.6, "hole_masses_by_direction_mₑ": {"in the ab plane": 1.7, "along c": "over 50"}, "hole_density_of_states_mass_mₑ": 7.1, "effective_density_of_valence_states_at_300_K_per_cm3": 4.8e+20, "valence_top_at": "Γ", "distance_to_the_next_valence_band_eV": 0.0}, "ground_state": {"method": "r²SCAN+rVV10", "program": "dft", "energy_above_hull_meV_per_atom": 3, "magnetic_order": "none"}, "notes_on_the_results": {"notes": ["Holes, whose edge lies at Γ: 1.73 mₑ in the ab plane and 63 along c, with a harmonic mean of 2.56. Their density-of-states mass, with all bands and valleys, is 7.11 mₑ. Two bands meet at the edge, to within 5 meV."]}, "run_times": {"this_property": ["r²SCAN+rVV10 single point with band energies, 2 runs (7 atoms, 36 k-points): 7 s (bands at 1 k-point) and 9 s (bands at 30 k-points) on 4 vCPUs (Intel Xeon).", "r²SCAN+rVV10 single point with band energies, 5 runs (7 atoms, 36 k-points): from 9 s (bands at 86 k-points) to 19 s (bands at 320 k-points) on 16 vCPUs (AMD EPYC), summing to 65 s.", "BoltzTraP2, band interpolation and Boltzmann transport (7 atoms, 5 bands, 474 irreducible k-points): 10 s on 4 vCPUs (Intel Xeon).", "Together these used 19 vCPU-minutes."]}}